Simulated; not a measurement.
{"material": "amorphous Zn₅₁Al₃₅Ga₇Mg₇ oxide", "nominal_atomic_percent": {"Al": 15.84, "Ga": 3.17, "Mg": 3.17, "O": 54.75, "Zn": 23.08}, "how_its_cells_were_made": "The learned potential PET-MAD-S 1.6 cooled 6 melts of about 96 atoms (starting temperature 3100 to 3500 K) at 71 to 210 K/ps, with its pressure corrected to DFT's, to 45% of their starting temperature, and then to 300 K in a few ps. VASP, in r²SCAN+rVV10 without spin, then relaxed each glass's atoms and volume at 0 K. Springs kept the hot anions from pairing. So fast a quench leaves more disorder than a real glass has, and the composition may really crystallise or unmix.", "cell": "Number 4 of 6. One cell's values scatter about the glass's.", "atoms_in_the_cell": {"Al": 15, "Ga": 3, "Mg": 3, "O": 52, "Zn": 22}, "structure": {"method": "A learned potential's quench, last relaxed in r²SCAN+rVV10 by our DFT code.", "cubic_cell_side_angstrom": 10.396, "positions_angstrom": {"Al": [[0.5, 5.94, 7.21], [2.83, 4.49, 1.52], [5.73, 10.26, 1.85], [6.29, 6.14, 6.91], [7.03, 5.62, 0.87], [1.96, 4.84, 9.02], [2.65, 9.92, 9.88], [8.81, 3.25, 0.31], [5.09, 3.6, 5.49], [8.47, 4.36, 6.43], [8.64, 0.73, 9.04], [6.97, 5.83, 4.09], [2.81, 10.04, 2.71], [8.62, 0.9, 2.58], [7.12, 1.6, 5.26]], "Ga": [[3.79, 2.41, 8.08], [5.65, 0.25, 9.34], [9.96, 6.12, 0.2]], "Mg": [[5.07, 7.89, 9.51], [10.19, 8.74, 8.88], [6.01, 3.12, 2.38]], "O": [[9.78, 4.52, 1.13], [6.61, 7.44, 3.52], [9.33, 8.87, 4.69], [2.22, 5.86, 7.61], [8.98, 9.78, 10.12], [6.42, 10.36, 5.54], [3.39, 3.75, 5.12], [4.4, 4.31, 2.29], [9.49, 2.26, 9.39], [4.94, 6.5, 7.96], [3.88, 0.79, 9.35], [6.04, 2.63, 4.35], [2.83, 5.44, 0.02], [0.26, 5.28, 9.11], [5.95, 9.39, 0.31], [8.87, 10.19, 7.54], [7.13, 4.92, 2.56], [4.63, 3.33, 9.56], [8.58, 1.15, 4.32], [5.33, 2.95, 7.09], [8.2, 2.43, 1.81], [10.22, 0.53, 2.14], [1.3, 9.98, 8.79], [7.37, 4.97, 7.62], [3.65, 6.87, 4.76], [10.2, 4.29, 6.75], [5.81, 5.25, 5.34], [0.2, 3.4, 3.68], [2.13, 3.18, 8.44], [1.89, 8.53, 2.82], [5.54, 9.33, 8.04], [8.3, 6.84, 0.65], [7.0, 1.39, 9.07], [2.91, 8.9, 6.15], [2.27, 0.96, 3.69], [0.62, 1.36, 6.31], [2.15, 2.96, 1.17], [3.3, 8.33, 10.12], [9.93, 7.36, 7.56], [5.63, 6.43, 0.3], [8.13, 2.66, 6.27], [2.35, 0.12, 1.09], [7.41, 10.0, 2.41], [8.48, 5.33, 4.89], [4.52, 9.57, 2.91], [2.03, 5.66, 2.58], [7.18, 7.5, 6.28], [0.72, 6.48, 5.38], [0.49, 7.72, 0.36], [7.36, 4.16, 10.31], [5.33, 1.5, 1.49], [3.42, 1.15, 6.7]], "Zn": [[2.58, 2.03, 5.17], [3.74, 2.07, 0.61], [9.17, 7.29, 5.75], [1.13, 1.94, 2.39], [1.87, 7.88, 4.64], [0.34, 2.67, 7.92], [0.89, 5.14, 4.08], [0.42, 9.31, 1.47], [4.61, 10.02, 6.35], [1.9, 10.33, 7.04], [4.68, 5.22, 9.59], [7.8, 8.69, 0.73], [9.9, 2.5, 5.19], [2.34, 7.28, 1.07], [3.67, 5.22, 3.85], [4.8, 7.91, 3.76], [7.46, 9.04, 4.24], [7.26, 9.22, 7.11], [8.95, 4.11, 2.87], [3.43, 7.07, 6.79], [9.75, 10.32, 5.77], [6.54, 3.35, 8.66]]}}, "density": {"method": "The volume that VASP's r²SCAN+rVV10 gave after the learned potential's quench.", "known_error": "It was 4% from the measured density (root mean square) in 45 oxide glasses and dense films.", "g_per_cm3": 4.37}, "thermal_conductivity": {"method": "Calculated by the harmonic theory of Allen and Feldman, in r²SCAN+rVV10 without spin, by our plane-wave PAW DFT code. That relaxed the cell's atoms again at its volume, to 0.003 eV/Å, and found its force constants by perturbation theory, at 500 eV and Γ. They were interpolated to 4×4×4 wavevectors, with the long-ranged forces of the Born charges. A mode's diffusivity sums its couplings to the others by the heat flux, and we gave that sum's delta function a Gaussian's standard deviation of 1.2 meV, which is four spacings of the lower half of the modes. The modes have Bose–Einstein statistics, and the structure is frozen at every temperature. Anharmonicity, the long free paths of sound waves, any electrons' heat and a film's interfaces are left out.", "known_error": "It usually reads low, and it failed its check on films. For about 55 bulk oxide glasses at room temperature, it gave a median 0.8 of the measured value, and 0.65 to 1.1 for eight in ten. About a quarter of those were measured as diffusivities, which we multiplied by our own heat capacities. For 19 oxide and nitride films the median was 0.8 too, but that range was 0.5 to 1.6, and it predicted the changes between one laboratory's films no better than assuming none. In–Zn and In–Ga–Zn oxides read 0.45 to 0.75, and no oxide of Hf or Zr could be checked. Other temperatures are nearly unchecked, and the cold values can be much lower still, as Si₃N₄'s was at 100 K.", "at_300_k_w_per_m_k": 0.82, "along_x_y_and_z_at_300_k_w_per_m_k": [0.779, 0.91, 0.77], "by_temperature_w_per_m_k": {"100 K": 0.436, "150 K": 0.587, "200 K": 0.692, "250 K": 0.766, "300 K": 0.82, "400 K": 0.887, "500 K": 0.926, "600 K": 0.949}}, "dielectric_response": {"method": "Perturbation theory in r²SCAN+rVV10 by our DFT code, on a shifted 2×2×2 mesh, with the ions' part from the harmonic modes at Γ. One soft mode can dominate that part in a cell.", "known_error": "These weren't themselves checked against measurements. In 356 oxide cells both constants were a median 2% above those of a method in VASP, whose static constant erred by about 25% against measured oxides. That one was 1.6 to 1.8 times too high for five of nine films with much La or Zr, and only 0.4 to 0.6 of the four highest measured constants, those of Nb₂O₅, SrTa₂O₆, LaLuO₃ and a bismuth borate.", "electronic_dielectric_constant": 3.38, "static_dielectric_constant": 12.5, "mean_born_charges_e": {"Al": 2.63, "Ga": 2.85, "Mg": 2.05, "O": -1.91, "Zn": 2.06}}, "notes_on_the_results": {"remarks": ["1 of the 6 melts showed Bragg peaks at first, and ended amorphous only when cooled again, faster."]}, "run_times": ["r²SCAN+rVV10 relaxation, perturbation theory with a field and Allen–Feldman sums in our DFT code (95 atoms): 350 s on 16 vCPUs (AMD EPYC)."]}